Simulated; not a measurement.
{"formula": "VMoCo6", "space_group": "P4/mmm", "property": "relaxed structure and formation energy", "method": {"name": "r²SCAN", "program": "dft", "known_error": "On magnetic metals in our tests, it missed measured formation enthalpies by 0.08 eV per atom and volumes by 2% on average. Its competing phases and elements may have used any of our builds. Put on one zero, their energies agreed within 0.13 meV per atom in nine of ten, but about one magnetic run in fifty ended in another state."}, "notes": ["A learned potential took the relaxation's first steps, and DFT finished it. No distortion of lower symmetry was looked for, except any that an order of spins or orbitals brings, so the crystal may be unstable against one.", "The hull is built from a list of measured and predicted phases of these elements, in the same method. Most of those were relaxed by a learned potential and then loosely by DFT, which in a few left the potential's cell as it was.", "In our tests the cohesive energies of 22 transition metals missed by 0.4 eV per atom on average, and a compound carries its elements' errors in proportion.", "The states at the Fermi level are averaged over about 0.1 eV.", "A label such as Co1 counts that element's sites, in the structure's order.", "The formation energy is relative to bcc V, bcc Mo and ferromagnetic fcc Co (lower in r²SCAN than its usual form).", "Our list of phases has no other structure of this formula, so none was compared.", "r²SCAN puts the magnetic metals Cr, Fe and Co too low in energy beside many of their compounds, so one that has been made can seem unstable, most of all where that element is among its competing phases. In our tests, the formation energies of CoSb, Co₂P, Zr₂Co, HfCo₂, FeGe, FeSi and Cr₃Si lay about 0.1 to 0.2 eV per atom above measured ones, but those of Pt's alloys with Cr or Fe (CrPt₃, FePt, FePt₃ and Fe₃Pt) lay about as far below.", "r²SCAN can give a metal moments that are too large, or that the real one lacks, and can choose the wrong order."], "values": {"formation_energy_eV_per_atom": 0.082, "energy_above_hull_meV_per_atom": 125, "cohesive_energy_eV_per_atom": 4.75, "band_gap_eV": 0.0, "states_at_fermi_level_per_eV_per_atom": 0.39, "unenhanced_sommerfeld_coefficient_mJ_per_K2_per_mol_of_atoms": 0.93, "density_g_per_cm3": 9.42, "volume_Å3_per_atom": 11.03, "magnetic_order": "ferrimagnetic", "kind_of_order_is_decided_in_this_method": true, "net_moment_μB_per_formula_unit": 2.73, "dimensions_of_bonding": 3, "is_polar": false, "nearest_neighbours_Å": {"Co–Co": 2.47, "V–Co": 2.48, "Mo–Co": 2.5}, "neighbours": {"V": "12 Co (8 at 2.48 and 4 at 2.50 Å) [cuboctahedron]", "Mo": "12 Co (4 at 2.50 and 8 at 2.51 Å) [cuboctahedron]", "Co1": "8 Co at 2.50 Å, 2 V at 2.50 Å and 2 Mo at 2.50 Å [cuboctahedron]", "Co2": "8 Co (2 at 2.47, 4 at 2.50 and 2 at 2.53 Å), 2 V at 2.48 Å and 2 Mo at 2.51 Å [cuboctahedron]"}, "shortest_distances_of_other_pairs_Å": {"V–V": 3.53, "Mo–Mo": 3.53, "V–Mo": 3.53}, "lowest_mixture_of_other_formulas": [{"formula": "Co", "share_of_atoms": 0.688}, {"formula": "VMo2", "space_group": "I4/mmm", "share_of_atoms": 0.188, "formation_energy_eV_per_atom": -0.131, "structure_is_from": "Alexandria"}, {"formula": "VCo", "space_group": "Pm-3m", "share_of_atoms": 0.125, "formation_energy_eV_per_atom": -0.155, "structure_is_from": "the Materials Project"}], "energy_above_that_mixture_meV_per_atom": 125}, "structure": {"cell": {"a": 4.998, "c": 3.532}, "sites": [["V", "1a", 0, 0, 0], ["Mo", "1c", 0.5, 0.5, 0], ["Co", "2f", 0, 0.5, 0], ["Co", "4k", 0.2471, 0.2471, 0.5]], "relaxed_in": "r²SCAN", "before_relaxation": {"source": "a calculated one from the Alexandria database", "space_group": "P4/mmm", "cell": {"a": 5.022, "c": 3.558}, "sites": [["V", "1a", 0, 0, 0], ["Mo", "1c", 0.5, 0.5, 0], ["Co", "2f", 0, 0.5, 0], ["Co", "4k", 0.2466, 0.2466, 0.5]]}}, "run_times": {"relaxation_and_ground_state": ["The learned potential PET-OMat, first guess at the structure, which DFT may not use (8 atoms): 7 s on 4 vCPUs (Intel Xeon).", "r²SCAN single point (8 atoms, 175 k-points, spin-polarised): 26 s on 4 vCPUs (AMD EPYC).", "r²SCAN relaxation, 2 runs (8 atoms, 432 k-points, spin-polarised): 10 s (5 steps) and 49 s (11 steps) on 16 vCPUs (AMD EPYC).", "r²SCAN single point, 47 runs: from 8 s (8 atoms, 350 k-points, light settings) to 2.9 min (16 atoms, 192 k-points, spin-polarised, light settings) on 4 vCPUs (AMD EPYC), summing to 31 min.", "r²SCAN single point, 8 runs (spin-polarised): from 11 s (16 atoms, 192 k-points, light settings) to 33 s (8 atoms, 980 k-points) on 16 vCPUs (AMD EPYC), summing to 2.9 min.", "r²SCAN single point with band energies (8 atoms, 980 k-points, bands at 249 k-points, spin-polarised): 19 s on 16 vCPUs (AMD EPYC).", "Together these used 3.2 vCPU-hours."]}}